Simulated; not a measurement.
{"formula": "SrY2Si3O10", "space_group": "P-1", "property": "point defect", "of": {"defect": "O vacancy", "site": ["O", "2i", 0.0329, 0.7088, 0.0371]}, "method": {"name": "DD-RSH-CAM supercell at one k-point, with the atoms held where r²SCAN left them after a search in PBEsol, and corrected for its size", "program": "VASP 6.6.1, with our DFT code for the band gap and the permittivities, and pydefect 0.10.1 for the correction", "known_error": "Seven anion vacancies' levels were 0.2 eV from measured ones on average."}, "notes": ["Only the nearest neighbours are listed, so longer bonds may be left out.", "The remaining notes are on the crystal's structure and ground state.", "The gap in r²SCAN is typically 20 to 30% too narrow, by our tests."], "caution": "Some of these results are doubtful; see the notes after them.", "structure": {"cell": {"a": 6.763, "b": 6.901, "c": 9.281, "alpha": 72.31, "beta": 86.39, "gamma": 88.05}, "sites": [["Sr", "2i", 0.0977, 0.4057, 0.3179], ["Y", "2i", 0.3406, 0.237, 0.6903], ["Y", "2i", 0.3609, 0.7458, 0.9927], ["Si", "2i", 0.1651, 0.8583, 0.3319], ["Si", "2i", 0.1726, 0.2272, 0.0412], ["Si", "2i", 0.3791, 0.755, 0.6273], ["O", "2i", 0.0303, 0.2781, 0.618], ["O", "2i", 0.0329, 0.7088, 0.0371], ["O", "2i", 0.1153, 0.0855, 0.2195], ["O", "2i", 0.2397, 0.8859, 0.4883], ["O", "2i", 0.2698, 0.5445, 0.7169], ["O", "2i", 0.3184, 0.3994, 0.0656], ["O", "2i", 0.3226, 0.1029, 0.9546], ["O", "2i", 0.3308, 0.7427, 0.2506], ["O", "2i", 0.3862, 0.8945, 0.7404], ["O", "2i", 0.4116, 0.2929, 0.4482]], "relaxed_in": "r²SCAN", "starting_structure": "a measured one from the Crystallography Open Database"}, "values": {"host_band_gap_eV": 8.85, "stable_charges": null, "transition_levels": [{"charges": "+2/0", "above_valence_band_eV": 4.77, "below_conduction_band_eV": 4.08}, {"charges": "0/-1", "above_valence_band_eV": 8.14, "below_conduction_band_eV": 0.71}]}, "ground_state": {"method": "r²SCAN", "program": "our DFT code", "energy_above_hull_meV_per_atom": 0, "magnetic_order": "none"}, "notes_on_the_results": {"notes": ["Charges from +2 to −4 were calculated, in a supercell of 64 atoms whose images lie 9.5 Å apart. There, at one mean-value k-point, away from Γ, VASP relaxed 17 defect structures with PBEsol, and then, with r²SCAN, the best at each charge that the defect held. A relaxation stops, often at its first step in the second functional, once it is predicted to gain under 4 meV more in the first or 8 meV in the second, and that gain is counted. One that runs out of steps may have up to 50 meV left. The size correction (after Kumagai and Oba) uses a static permittivity of 8.7 to 11.2 by axis. Of three sites it is on the one that is lowest at a charge of +2, by 0.67 and 1.26 eV in PBEsol. Its other charges were started only there, and on another site its levels may differ. Of the ten sites that O has, only three were calculated.", "VASP then ran DD-RSH-CAM on seven of the defect's structures and on the perfect cell, with the atoms held. Those are the states that were stable in r²SCAN or might become so, and the hybrid hasn't tested any other charge. The valence-band top is the perfect cell's highest level, moved by r²SCAN's step from its k-point to the true top, and the gap of 8.9 eV is DD-RSH-CAM's by our DFT code. DD-RSH-CAM's share of exact exchange falls from 100% at short range to 33% at long range, which is the inverse of the crystal's electronic permittivity, and is half way between at 0.3 Å.", "The study in r²SCAN has these doubts. The closed shell at a charge of −2 came out unstable beside a stable open one, from whose structure it wasn't started. So a lower form or spin of it may have been missed, and its energy and levels aren't settled. A charge more negative than −2 would be unusual for this defect, and isn't counted. Whether a charge more negative than −2 is stable isn't known, since that turns on an energy that this method can't give. The hybrid ran only on its structures, so a level beside a charge of −2 and −4 isn't settled here either.", "As the Fermi level rises through the gap, the defect's charge seems to go from +2 to 0, then −1, then −4. (+2/0) lies 4.77 eV above the valence-band top and 4.08 eV below the conduction-band bottom. It takes more than one electron at once, but there the charge +1 lies 0.07 eV higher, so near that a negative U isn't shown. (0/−1) lies 8.14 eV above the valence-band top and 0.71 eV below the conduction-band bottom. (−1/−4) isn't settled, and came out 8.17 eV above the valence-band top and 0.69 eV below the conduction-band bottom. It takes more than one electron at once (negative U), and there the charge −2 lies 0.27 eV higher and −3 lies 0.01 eV higher.", "Counting from the valence-band top, the study from r²SCAN's energies, in HSE06's gap of 6.8 eV, has (+2/0) at 3.26 eV; (0/−1) at 6.49 eV; (−1/−4) at 6.60 eV. That puts (+2/0) 3.56 eV, (0/−1) 0.32 eV and (−1/−4) 0.22 eV below HSE06's conduction-band bottom. Not all of that study's levels are settled.", "At a charge of +2, one Si atom nearby moves 1.4 Å away from the site, and then has 4 O at 1.58 to 1.79 Å. At a charge of 0, its nearest Si (at first 1.59 Å away) moves about 0.2 Å inwards. At a charge of −1, with one unpaired electron and 62% of the atoms' spin on one Y, its nearest Si (at first 1.59 Å away) moves about 0.2 Å inwards. At a charge of −4, one O atom nearby moves 1.4 Å away from the site, and then has 1 Si at 1.55 Å and 1 Sr at 2.32 Å, while 3 other O atoms move 0.8 to 1.3 Å.", "At a charge of 0, DD-RSH-CAM leaves a force of 1.0 eV/Å, net of any in the perfect cell, on an atom, so that state might gain up to some tenths of an eV by relaxing.", "At a charge of −4 the defect has more electrons than its kind usually holds. The extra electrons may be trapped on the host's atoms beside it, and no run shows whether they would be lower if trapped far away.", "In the study in r²SCAN, the last electron at a charge of −1 is bound hardly more deeply, if at all, than one that traps itself in the perfect crystal, which gains 0.49 eV with its self-interaction avoided. So it may belong or pass to the host, and that charge may not be stable. In our tests on nine oxides of Zn, Cd or main-group metals, DD-RSH-CAM's gap was always wider than the measured one, by 0.7 eV on average. So this gap may be too wide, and levels may lie nearer one edge or both than is given."]}, "run_times": {"this_property": ["Our DFT code, r²SCAN DFPT permittivity and Born charges with their ground state (32 atoms, 24 k-points, further k-points of its own for the field's response): 33 s on 16 vCPUs (AMD EPYC).", "Our DFT code, RPA@r²SCAN dielectric matrix at one q-point with its ground state (32 atoms, 2 k-points, 1,718 empty bands, 150 eV screening cutoff): 70 s on 16 vCPUs (AMD EPYC).", "Our DFT code, DD-RSH-CAM single point (32 atoms, 18 k-points): 2.8 min on 16 vCPUs (AMD EPYC).", "Our DFT code, DD-RSH-CAM's screened stand-in single point with band energies (32 atoms, 18 k-points, bands at 1 k-point): 3.4 min on 16 vCPUs (AMD EPYC).", "Our DFT code, r²SCAN single point (32 atoms, 24 k-points): 6 s on 16 vCPUs (AMD EPYC).", "Our DFT code, HSE06 single point with band energies (32 atoms, 18 k-points, bands at 1 k-point): 2.8 min on 16 vCPUs (AMD EPYC).", "Our DFT code, r²SCAN single point with band energies (32 atoms, 54 k-points, bands at 4 k-points): 13 s on 16 vCPUs (Intel Xeon).", "Our DFT code, r²SCAN DFPT Γ-point phonons, permittivity and Born charges with their ground state (32 atoms, 24 k-points, further k-points of its own for the field's response): 86 s on 16 vCPUs (AMD EPYC).", "pydefect, finite-size charge corrections, 28 runs: 2 to 4 s each on 4 vCPUs (AMD EPYC), summing to 63 s.", "Its runs, timed or not, include those on the perfect crystal, and the semilocal search for the defect's structures."]}}